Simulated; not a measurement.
{"formula": "AgNiTc2O8", "space_group": "C2/m", "property": "orbital make-up of the electronic states", "method": {"name": "r²SCAN+U (U = 2.4 eV on Ni), with Löwdin's projections of the states", "program": "our DFT code", "known_error": "In our tests on eleven compounds of Cr to Ni, VASP's U, which acts on other orbitals than our DFT code's, gave the d states 1 to 9 points more of the valence edge, in one made the lowest empty state another band's, and moved the d states' centre up by up to 0.4 eV and the anion's p down by up to 0.6 in the five where those were compared, while another choice of orbitals often changes a share by 10 to 60% of itself."}, "notes": ["Our DFT code projects the states on free atoms' orbitals, made orthogonal by Löwdin's method, and our own script averages over energy, so counts and shares are approximate.", "A shell's centre is the mean energy of the middle 80% of its filled states, over all its element's atoms, and its marks are the means around their 10% and 90% points. Its count includes its share of the bonds, so a formally empty shell has one too.", "What a shell has below the lowest energy that is counted, as in the 2s bands of N, O and F, is left out, so its count can be short.", "Energies are from the Fermi level, and states are counted down to −12 eV. A shell may have gaps between its marks, so its centre is a mean and needn't be a level. Weight in a distant band can pull a mark far out, and the centre too.", "The U lowers the filled states of the shell that it acts on and raises the empty ones, so these figures depend on its size.", "Densities of states are of both spins, and are converged to about 5%, except beside narrow peaks and in dips. Those at the Fermi level are averaged over about 0.1 eV, so beside a steep edge they take in its tail.", "The rest of the states lies in shells that aren't named, such as most elements' outer s, or in no orbital, as between the atoms. Most metals' empty p shells aren't projected on, so their neighbours' counts and shares take in part of that weight.", "The remaining notes are on the crystal's structure and ground state.", "r²SCAN+U can choose the wrong magnetic order, or give one to a crystal that really has none.", "With a U, an order of the d orbitals can distort a crystal far more than it really does."], "caution": "The crystal's structure or ground state is in some doubt; see the notes after the results.", "values": {"filled_shells": {"Ag 4d": {"electrons_per_atom": 9.8, "centre_eV": -3.25, "lower_mark_eV": -5.3, "upper_mark_eV": -2.1}, "Ni 3d": {"electrons_per_atom": 8.2, "centre_eV": -4.56, "lower_mark_eV": -7.4, "upper_mark_eV": -3.1}, "Tc 4d": {"electrons_per_atom": 4.3, "centre_eV": -7.18, "lower_mark_eV": -8.3, "upper_mark_eV": -3.3}, "O 2p": {"electrons_per_atom": 4.8, "centre_eV": -5.46, "lower_mark_eV": -7.9, "upper_mark_eV": -3.2}}, "states_at_the_fermi_level_per_eV_per_atom": 0.35, "mean_states_per_eV_per_atom_in_ranges_from_the_fermi_level": {"−1.5 to 0 eV": 0.055, "−0.3 to 0 eV": 0.27, "0 to 0.3 eV": 0.52, "0 to 1.5 eV": 0.4}, "shares_at_the_fermi_level_percent": {"Tc 4d": 46, "O 2p": 39, "Ni 3d": 9, "Ag 4d": 1, "the rest": 5}, "states_at_the_fermi_level_per_eV_per_atom_of_its_element": {"Ag 4d": 0.042, "Ni 3d": 0.39, "Tc 4d": 0.96, "O 2p": 0.21}}, "structure": {"cell": {"a": 8.769, "b": 5.743, "c": 6.892, "beta": 90.78}, "sites": [["Ag", "2a", 0, 0, 0], ["Ni", "2c", 0, 0, 0.5], ["Tc", "4i", 0.3568, 0, 0.2704], ["O", "4i", 0.2254, 0, 0.4562], ["O", "4i", 0.259, 0, 0.0528], ["O", "8j", 0.0286, 0.2489, 0.7125]], "relaxed_in": "r²SCAN+U (U = 2.4 eV on Ni)", "starting_structure": "a calculated one from the Alexandria database"}, "ground_state": {"method": "r²SCAN+U", "program": "our DFT code", "energy_above_hull_meV_per_atom": 58, "magnetic_order": "ferromagnetic"}, "notes_on_the_results": {"notes": ["Within 1.5 eV of the Fermi level the density of states, per eV and atom and averaged over about 0.1 eV, is highest (0.80) at +0.50 eV. It stays above half of that from +0.03 to +0.88 eV. Unaveraged, it is under 0.002, as in a gap or a very light band, from about −1.87 to −0.32 eV.", "The remaining notes are on the crystal's structure and ground state.", "The crystal's relaxation moved far from the starting structure.", "The crystal's relaxation began in space group P-3m1 with 12 atoms in the primitive cell, and didn't keep that symmetry.", "The electrons with a U may settle in several states, and this is the lowest that a search found in this cell.", "The crystal comes out as a metal with its U, which suits insulators: a U favours moments, and an order of charges or orbitals that would open a gap can be missed."]}, "run_times": {"this_property": ["Our DFT code, r²SCAN+U single point with density of states (12 atoms, 320 k-points, 1,960-point k-mesh for the density of states, spin-polarised): 1.9 min on 16 vCPUs (Intel Xeon)."]}}